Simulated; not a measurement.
{"formula": "Rb5H4At", "space_group": "C2/m", "property": "band gap", "method": {"name": "HSE06, without phonons or spin–orbit coupling, but for the values that name the coupling", "program": "dft", "known_error": "We have no test against measurement on compounds of At, and in our tests on ten ionic halides to which it gave 4 to 6 eV, HSE06 was 1.1 to 2.6 eV narrower than the measured band gap."}, "notes": ["The change that spin–orbit coupling makes to the gap is from HSE06 made self-consistent with it.", "The remaining notes are on the crystal's structure and ground state.", "Nearly all the compounds of At from which the hull is built are copies of like elements' compounds, so a missing competing phase is likelier than usual.", "Spin–orbit coupling, left out unless a result names it, is strong in At. In our r²SCAN tests it raised four astatides' formation energies by 0.2 eV per At atom, lowered KAtF₄'s by as much, and narrowed the astatides' gaps by up to 0.9 eV."], "values": {"band_gap_eV": 3.91, "gap_type": "direct", "valence_top_at": "Γ", "conduction_bottom_at": "Γ", "least_direct_gap_eV": 3.91, "band_gap_with_spin_orbit_eV": 3.62, "gap_type_with_spin_orbit": "indirect", "least_direct_gap_with_spin_orbit_eV": 3.7}, "structure": {"cell": {"a": 13.941, "b": 4.402, "c": 11.823, "beta": 116.61}, "sites": [["Rb", "2a", 0, 0, 0], ["Rb", "4i", 0.2088, 0, 0.8322], ["Rb", "4i", 0.3922, 0, 0.664], ["H", "4i", 0.1828, 0, 0.2431], ["H", "4i", 0.4014, 0, 0.0917], ["At", "2c", 0, 0, 0.5]], "relaxed_in": "r²SCAN+rVV10", "starting_structure": "a guess, made by putting other elements into another crystal's structure, with its cell estimated from like compounds, by learned potentials and a fit to DFT's volumes"}, "ground_state": {"method": "r²SCAN+rVV10", "program": "dft", "energy_above_hull_meV_per_atom": 47, "band_gap_eV": 3.3, "band_gap_with_spin_orbit_eV": 3.13, "magnetic_order": "none"}, "run_times": {"this_property": ["HSE06 single point with band energies (10 atoms, 24 k-points, bands at 4 k-points): 20 s on 16 vCPUs (Intel Xeon).", "HSE06 single point (10 atoms, 16 k-points): 15 s on 16 vCPUs (Intel Xeon).", "HSE06+SOC single point (10 atoms, 16 k-points): 2.2 min on 16 vCPUs (Intel Xeon).", "Together these used 44 vCPU-minutes."]}}